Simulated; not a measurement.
{"formula": "La2YPd2", "space_group": "P4/mbm", "property": "electric field gradients and quadrupole couplings", "method": {"name": "r²SCAN", "program": "our DFT code", "known_error": "In our tests on 74 crystals, 83 quadrupole couplings of various elements lay typically 10% from the measured ones, and within 25% four times in five, though small ones can be far off."}, "notes": ["The gradients are for atoms at rest. Vzz is the tensor's principal value of largest size. A coupling is the size of eQVzz/h, for the isotope's tabulated quadrupole moment Q (Stone, IAEA, INDC(NDS)-0833, 2021).", "The gradient at Pd is what is left of large parts that cancel. In our repeats of gradients over 0.3 × 10²¹ V/m² that passed our other checks, our DFT code's and VASP's sizes differed by over a quarter at 3 of 36 sites of Pd and 12 of 55 of Pt."], "caution": "Some of these results are doubtful; see the notes after them.", "structure": {"cell": {"a": 8.019, "c": 4.116}, "sites": [["La", "4g", 0.1694, 0.6694, 0], ["Y", "2b", 0, 0, 0.5], ["Pd", "4h", 0.3701, 0.8701, 0.5]], "relaxed_in": "r²SCAN", "starting_structure": "a calculated one from the Open Quantum Materials Database"}, "values": {"sites": {"La": {"Vzz_1e21_V_per_m2": 7.48, "asymmetry": 0.53, "Vzz_axis": "at right angles to c", "isotope": "139La", "quadrupole_coupling_size_MHz": 37.3, "highest_NQR_line_MHz": 7.75}, "Y": {"Vzz_1e21_V_per_m2": 1.69, "asymmetry": 0.0}, "Pd": {"Vzz_1e21_V_per_m2": 6.55, "asymmetry": 0.65, "isotope": "105Pd", "quadrupole_coupling_size_MHz": 105, "highest_NQR_line_MHz": 29.3}}}, "ground_state": {"method": "r²SCAN", "program": "our DFT code", "energy_above_hull_meV_per_atom": 43, "magnetic_order": "none"}, "notes_on_the_results": {"notes": ["At Y and Pd, a coarser mesh of k-points may change the gradient by up to a quarter, or by 0.04 × 10²¹ V/m² where it is small."]}, "run_times": {"this_property": ["Our DFT code, r²SCAN single point with electric field gradients, 2 runs (10 atoms): 12 s (704 k-points) and 17 s (1,400 k-points) on 16 vCPUs (AMD EPYC)."]}}